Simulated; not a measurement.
{"step": "Al(N(CH3)2)(CH3)2* → Al(CH3)2* + N(CH3)2*", "face": "D0₂₃-ZrAl₃(110)", "about": "Part of a network of reactions for the thermal atomic layer deposition of ZrAl3 on itself. The slab was cut from the crystal at rev-vdW-DF2's lattice (a = 4.007, c = 17.296 Å), and is 8.6 Å thick, with its lowest 57% of atoms held and Al outermost. In rev-vdW-DF2 it had the lowest surface energy of 26 endings of 5 low-index faces that aren't polar, each in its smallest cell, at chemical potentials midway between those of the film's equilibria with its two neighbouring solids. In rev-vdW-DF2's tests of this slab with Cl, CO and an adatom, a finer k-mesh than the energies' moved an energy of adsorption by up to 0.03 eV (1.9%), a wider cell (where the site was the same) by 0.01 eV (0.7%), and more held layers by 0.05 eV (3.6%), where the percentages are of those energies' mean size. The film is taken to be this form of the crystal, though it may grow in another, or be amorphous.", "method": "Plane-wave PAW DFT in our DFT code. rev-vdW-DF2 made the structures and vibrations, from starts that learned potentials proposed, and r²SCAN+rVV10, optB88-vdW and RPBE are single points on those structures. optB88-vdW is close kin to rev-vdW-DF2, so their agreement shows little, and RPBE has no dispersion, so it binds large fragments too weakly. A star marks what is adsorbed. Each fragment is alone in its cell on a clean face, where a film that grows is crowded and rough. Energies are electronic, with no zero-point energy unless they say so. The slab is Al66Zr18, with its lowest 48 atoms held, in a cell of 1.47 nm² by 25 Å, with a dipole correction. Its k-mesh is 2×2 shifted for structures and 3×3 shifted for energies, which are extrapolated from a Gaussian smearing of 0.2 eV. Each energy had a search for lower electronic states. rev-vdW-DF2's also tested for a magnet, and the other methods have spin only where it found one. Wavenumbers are with the slab held still, so by the reduced mass the stretch of a bond to one of its atoms is too low, by up to about half where that atom is much the lighter. Reactants and products are each at their lowest found, and apart, from runs that aren't among those timed here. Free molecules and solids were relaxed in rev-vdW-DF2 too, in cells and meshes of their own, and each method has one cutoff for them and the slab. Atoms count as bonded within 1.22 times the sum of their covalent radii plus 0.1 Å, and hollows of different stacking aren't told apart.", "search": "The learned potential PET-MAD began 18 scans and 40 guesses with the bonds half made, and refined the lowest, which it also tried at 24 other places. Another learned potential climbed from 32 copies of the lowest tops. DFT tried 4 of the lowest paths, and a lower one may exist. Moves between sites and conformers are taken to be faster than the step. One calculator jumped between all these structures, which is the likely cause of any warning on its trajectory's energy.", "known_errors": ["Against 15 barriers of small molecules on Ru, Rh, Ir and NiAl, derived from measurements (three are those of functionals that match molecular beams, one of them RPBE), the mean absolute error was 0.41 eV (46% of the mean size) in rev-vdW-DF2, 0.50 (55%) in r²SCAN+rVV10, 0.35 (39%) in optB88-vdW and 0.16 (18%) in RPBE. On average rev-vdW-DF2 put the 7 from the gas 0.56 eV (77%) too low, the 5 splittings on the surface 0.29 eV (31%) too low and the 3 recombinations 0.28 eV (22%) too high. In rev-vdW-DF2, 29 differences between them of over 0.2 eV (0.87 on average) were 58% off, and 86% had the right sign. So rev-vdW-DF2 missed our pass mark (0.2 eV and 25%, with differences under 50% off and 85% right in sign). RPBE met it. Trends between faces are barely tested. No measured case had a halogen, a precursor or a large ligand, or was on Mo or a silicide.", "In all 26 whole reactions that were checked against tabulated enthalpies (of metal halides, carbonyls and RuO₄), all four methods put the way from the gaseous precursor to the film too far uphill, by a mean 1.6 to 1.9 eV a molecule (47% to 57% of the mean size). Their spread doesn't show this error, and how it's shared among the steps is unknown.", "A random 162 steps were searched again on PET-MAD alone, about three times as hard and from another seed. In rev-vdW-DF2 its top was over 0.1 eV lower (about 14% of a typical barrier) in 24, and that much higher in 11. Only 10 of the lower ones were converged saddles that lead to the products, and those were at most 0.5 eV lower.", "As a test of the program alone, VASP made r²SCAN+rVV10 single points on the same structures for 1099 steps of smaller fragments without spin. Its barriers differed from our DFT code's by a mean 0.004 eV (0.6% of their mean size), and by at most 0.03."], "outcome": "The top is a saddle that was converged on DFT's forces, with a negative curvature along its mode. DFT relaxations from its two sides gave the structures before and after it. Those could stop at 0.05 eV/Å, so either may be a shelf and no true minimum.", "reaction_energy_eV": {"rev-vdW-DF2": -0.07, "r²SCAN+rVV10": -0.02, "optB88-vdW": -0.01, "RPBE": -0.21, "range": "0.20 eV, of values near zero (0.06 eV without RPBE)", "signs": "too near zero to tell"}, "in_rev-vdW-DF2": {"apart": {"Al(N(CH3)2)(CH3)2*": "Al to 2 Al and 1 Zr; C to 1 Al; N to 1 Al", "Al(CH3)2*": "Al to 3 Al and 1 Zr; C to 1 Al", "N(CH3)2*": "N to 2 Al"}, "along_the_path": {"before": {"eV_against_the_top_on_the_structures_mesh": -0.93, "parting_Al1–N14_Å": 2.0, "bonded": "Al to 2 Al and 1 Zr; C to 1 Al; N to 1 Al"}, "top": {"eV_against_the_top_on_the_structures_mesh": 0.0, "parting_Al1–N14_Å": 3.17, "bonded": "Al to 3 Al and 1 Zr; C to 1 Al; N to 1 Al"}, "after": {"eV_against_the_top_on_the_structures_mesh": -0.4, "parting_Al1–N14_Å": 3.87, "bonded": "Al to 3 Al and 1 Zr; C to 1 Al; N to 2 Al"}}, "at_the_top": {"bonds_to_the_slab_Å": {"Al1–Al(s)": [2.63, 2.95, 2.98], "Al1–Zr(s)": [2.79], "C6–Al(s)": [2.17], "N14–Al(s)": [1.9]}, "own_bonds_Å": {"Al1–C2": 1.98, "Al1–C6": 2.27, "C10–N14": 1.46, "N14–C15": 1.46}, "bader_charge_e": -1.32, "bader_charges_e": {"Al1": 1.03, "C2": -0.7, "C6": -0.89, "C10": 0.32, "N14": -1.38, "C15": 0.32}, "work_function_eV": {"clean": 4.21, "with_it": 3.99}, "d_band_centre_of_the_bonded_atoms_when_clean_eV": 1.24, "largest_move_of_a_slab_atom_Å": 0.24, "wavenumbers_cm-1": "138i 68 78 97 115 127 143 157 169 175 196 224 227 241 257 278 285 376 477 540 594 619 627 673 923 1034 1068 1109 1129 1171 1185 1216 1379 1383 1386 1396 1401 1405 1411 1421 1438 1458 2853 2863 2889 2903 2905 2919 2960 2966 2975 2988 2998 3008", "structure_Å": "Al1 0.00 0.00 1.26; C2 0.54 -0.65 3.05; H3 0.63 -1.75 3.08; H4 1.54 -0.24 3.29; H5 -0.13 -0.33 3.86; C6 -0.58 2.05 2.03; H7 -1.08 3.03 1.92; H8 -1.26 1.48 2.68; H9 0.35 2.25 2.58; C10 -2.63 -1.80 2.41; H11 -1.94 -2.40 1.80; H12 -2.11 -1.51 3.34; H13 -3.48 -2.45 2.69; N14 -3.09 -0.62 1.67; C15 -3.94 0.21 2.51; H16 -4.80 -0.36 2.90; H17 -4.33 1.06 1.93; H18 -3.38 0.61 3.38; Zr(s) 0.00 -0.54 -1.48; Al(s) 2.51 -0.99 -0.01; Al(s) -2.61 -0.09 -0.09; Al(s) -0.58 2.15 -0.13"}}, "notes": ["No barrier was sought between the gas and its adsorbed state."], "run_times": ["a search for a fragment's poses with the learned potential PET-MAD (102 atoms): 908 s on 16 vCPUs (AMD EPYC).", "a search for a step's saddles with the learned potential PET-MAD (102 atoms): 1,784 s on 16 vCPUs (Intel Xeon).", "rev-vdW-DF2 search for a saddle and its ends in our DFT code, with the learned potential PET-MAD choosing the steps (102 atoms): 3,684 s on 16 vCPUs (Intel Xeon).", "rev-vdW-DF2 relaxation of a slab in our DFT code (84 atoms): 34 s on 16 vCPUs (Intel Xeon).", "rev-vdW-DF2 single point on a slab in our DFT code, with a search for lower electronic states, 3 runs (84 to 102 atoms): 63 to 689 s each on 16 vCPUs (AMD EPYC, Intel Xeon).", "r²SCAN+rVV10 single point on a slab in our DFT code, with a search for lower electronic states, 2 runs (84 to 102 atoms): 99 to 226 s each on 16 vCPUs (AMD EPYC, Intel Xeon).", "optB88-vdW single point on a slab in our DFT code, with a search for lower electronic states, 2 runs (84 to 102 atoms): 39 to 56 s each on 16 vCPUs (AMD EPYC).", "RPBE single point on a slab in our DFT code, with a search for lower electronic states, 2 runs (84 to 102 atoms): 31 to 63 s each on 16 vCPUs (AMD EPYC, Intel Xeon).", "searches for saddles and their ends with a learned potential, and not DFT (102 atoms): 66 s on one shared H100.", "rev-vdW-DF2 force constants of an adsorbate by finite differences in our DFT code, 3 runs (102 atoms): 456 to 1,017 s each on 16 vCPUs (AMD EPYC, Intel Xeon)."]}